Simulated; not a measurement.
{"formula": "La2SnSb4", "space_group": "P-4m2", "property": "electric field gradients and quadrupole couplings", "method": {"name": "r²SCAN+rVV10", "program": "dft", "known_error": "In our tests on 74 crystals, 83 quadrupole couplings of various elements lay typically 10% from the measured ones, and within 25% four times in five, though small ones can be far off."}, "notes": ["The gradients are for atoms at rest. Vzz is the tensor's principal value of largest size. A coupling is the size of eQVzz/h, for the isotope's tabulated quadrupole moment Q (Stone, IAEA, INDC(NDS)-0833, 2021). A site's number counts its element's sites in the structure's order.", "Spin–orbit coupling is left out, which can move the gradients at and beside Sn and Sb. In our tests it moved some heavy elements' by next to nothing, and Bi's in Bi₂Se₃ by over half."], "caution": "Some of these results are doubtful; see the notes after them.", "structure": {"cell": {"a": 4.386, "c": 11.517}, "sites": [["La", "2g", 0, 0.5, 0.2805], ["Sn", "1a", 0, 0, 0], ["Sb", "1c", 0.5, 0.5, 0.5], ["Sb", "1d", 0, 0, 0.5], ["Sb", "2g", 0, 0.5, 0.8202]], "relaxed_in": "r²SCAN+rVV10", "starting_structure": "a calculated one from the Alexandria database"}, "values": {"sites": {"La": {"Vzz_1e21_V_per_m2": 6.02, "asymmetry": 0.05, "isotope": "139La", "quadrupole_coupling_size_MHz": 30.0, "highest_NQR_line_MHz": 6.42}, "Sn": {"Vzz_1e21_V_per_m2": -0.59, "asymmetry": 0.0}, "Sb1": {"Vzz_1e21_V_per_m2": -39.3, "asymmetry": 0.0, "Vzz_axis": "along c", "isotope": "121Sb", "quadrupole_coupling_size_MHz": 517, "highest_NQR_line_MHz": 155}, "Sb2": {"Vzz_1e21_V_per_m2": -36.0, "asymmetry": 0.0, "Vzz_axis": "along c", "isotope": "121Sb", "quadrupole_coupling_size_MHz": 473, "highest_NQR_line_MHz": 142}, "Sb3": {"Vzz_1e21_V_per_m2": -26.4, "asymmetry": 0.93, "Vzz_axis": "at right angles to c", "isotope": "121Sb", "quadrupole_coupling_size_MHz": 347, "highest_NQR_line_MHz": 92.9}}}, "ground_state": {"method": "r²SCAN+rVV10", "program": "dft", "energy_above_hull_meV_per_atom": 65, "magnetic_order": "none"}, "notes_on_the_results": {"notes": ["By Löwdin's projections, Sb1's p orbital along the axis of Vzz holds 1.38 electrons, and the two across it 1.00 each on average; Sb2's p orbital along the axis of Vzz holds 1.36 electrons, and the two across it 1.01 each on average; Sb3's p orbital along the axis of Vzz holds 1.39 electrons, and the two across it 1.11 each on average. These counts move charge from anions to cations, so they compare only between sites with like neighbours, and to about 0.03 electron. In our tests such counts followed large changes of a gradient, but not always those of about 10%.", "At La and Sn, a coarser mesh of k-points may change the gradient by up to a quarter, or by 0.04 × 10²¹ V/m² where it is small.", "Where the asymmetry is near 1, Vzz's sign and axis say little."]}, "run_times": {"this_property": ["r²SCAN+rVV10 single point with electric field gradients (7 atoms, 1,690 k-points): 17 s on 16 vCPUs (AMD EPYC).", "r²SCAN+rVV10 single point with electric field gradients (7 atoms, 800 k-points): 23 s on 4 vCPUs (AMD EPYC).", "r²SCAN+rVV10 single point (7 atoms, 384 k-points): 31 s on 4 vCPUs (AMD EPYC).", "Together these used 8.1 vCPU-minutes."]}}